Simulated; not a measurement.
{"formula": "Sr3Ni2Cu4P6", "space_group": "Immm", "property": "plasma frequency and Fermi velocity", "method": {"name": "r²SCAN", "program": "The DFT code and BoltzTraP2 26.3.1", "known_error": "In our tests on 28 metals, its plasma frequencies missed the measured ones by 13% in the median and were mostly too high, most of all in the magnets Fe and FeSn, at 1.7 and 2.6 times the measured."}, "notes": ["BoltzTraP2 interpolated the bands from 980 irreducible k-points. The sums over the Fermi surface are at 300 K, without spin–orbit coupling. The plasma frequency is Drude's, unscreened. All electrons are taken to have one mean free path λ, which isn't calculated. Correlations that make electrons heavier are left out."], "values": {"plasma_frequency_eV": 3.68, "rms_fermi_velocity_1e5_m_per_s": 4.87, "resistivity_times_mean_free_path_1e-16_ohm_m2": 18.4, "lowest_plasma_frequency_eV": 3.18, "highest_plasma_frequency_eV": 4.38, "resistivity_times_mean_free_path_along_best_axis_1e-16_ohm_m2": 12.5, "resistivity_times_mean_free_path_along_worst_axis_1e-16_ohm_m2": 25.3}, "structure": {"cell": {"a": 3.971, "b": 10.603, "c": 11.939}, "sites": [["Sr", "2a", 0, 0, 0], ["Sr", "4i", 0, 0, 0.3144], ["Ni", "4h", 0, 0.2231, 0.5], ["Cu", "8l", 0, 0.2621, 0.1602], ["P", "4g", 0, 0.3922, 0], ["P", "8l", 0, 0.3483, 0.3442]], "relaxed_in": "r²SCAN", "starting_structure": "a calculated one, made by putting other elements into a structure from the Materials Project or the Crystallography Open Database and relaxing it with the learned potential PET-OMat"}, "ground_state": {"method": "r²SCAN", "program": "dft", "energy_above_hull_meV_per_atom": 41, "magnetic_order": "none"}, "notes_on_the_results": {"notes": ["The plasma frequency is 4.38 eV along a, 3.36 along b and 3.18 along c, with a root mean square of 3.68. On their own k-mesh, these sums have 0.37 states per eV and atom at the Fermi level.", "The resistivity times λ is 12.5 × 10⁻¹⁶ Ω m² along a, 22.7 along b and 25.3 along c, with a harmonic mean of 18.4."]}, "run_times": {"this_property": ["r²SCAN single point with band energies, 8 runs (15 atoms, 192 k-points): from 12 s (bands at 60 k-points) to 48 s (bands at 320 k-points) on 16 vCPUs (AMD EPYC), summing to 3.9 min.", "BoltzTraP2, band interpolation and Boltzmann transport, 4 runs (15 atoms, 8 bands): from 4 s (60 irreducible k-points) to 6 s (980 irreducible k-points) on 4 vCPUs (AMD EPYC), summing to 18 s.", "Together these used 64 vCPU-minutes."]}}